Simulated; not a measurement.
{"formula": "Ca5(BO3)3F", "space_group": "Cm", "property": "relaxed structure and ground state", "method": {"name": "vdW-DF3-opt2", "program": "VASP 6.6.1", "in_general": "The crystal is relaxed with density functional theory in VASP, a plane-wave PAW code, using vdW-DF3-opt2, a nonlocal van der Waals functional, with spin. DFT starts from a learned potential's guess (PET-MAD or PET-OMat) where that lies near the starting structure, and from the starting structure too where the guess goes far. A few collinear magnetic orders are tried wherever a moment survives, and the relaxation keeps the starting symmetry unless such an order lowers it. All this is at 0 K, for perfectly ordered crystals, without zero-point energy, spin–orbit coupling or a Hubbard U. VASP gives the energies, forces and stresses, and our own optimiser moves the atoms and the cell, with the stress corrected for the finite cutoff."}, "structure": {"cell": {"a": 8.114, "b": 16.041, "c": 3.518, "beta": 100.62}, "sites": [["Ca", "2a", 0, 0, 0], ["Ca", "4b", 0.1121, 0.3824, 0.2941], ["Ca", "4b", 0.2356, 0.1784, 0.6368], ["B", "2a", 0.354, 0, 0.6763], ["B", "4b", 0.4198, 0.304, 0.0508], ["O", "2a", 0.1813, 0, 0.5855], ["O", "4b", 0.0578, 0.1449, 0.0612], ["O", "4b", 0.2635, 0.3269, 0.8475], ["O", "4b", 0.4327, 0.2279, 0.2398], ["O", "4b", 0.4414, 0.0746, 0.7227], ["F", "2a", 0.7948, 0, 0.3937]], "relaxed_in": "vdW-DF3-opt2", "starting_structure": "a measured one from the Crystallography Open Database", "before_relaxation": {"space_group": "Cm", "cell": {"a": 8.129, "b": 16.051, "c": 3.539, "beta": 100.94}, "sites": [["Ca", "2a", 0, 0, 0], ["Ca", "4b", 0.1125, 0.3825, 0.2958], ["Ca", "4b", 0.2343, 0.1782, 0.6337], ["B", "2a", 0.3556, 0, 0.674], ["B", "4b", 0.42, 0.3043, 0.047], ["O", "2a", 0.1826, 0, 0.581], ["O", "4b", 0.0566, 0.1439, 0.055], ["O", "4b", 0.263, 0.3278, 0.843], ["O", "4b", 0.4359, 0.2293, 0.235], ["O", "4b", 0.444, 0.0737, 0.722], ["F", "2a", 0.7952, 0, 0.388]]}}, "values": {"volume_Å3_per_atom": 12.5, "density_g_per_cm3": 2.92, "formation_energy_eV_per_atom": -3.196, "band_gap_eV": 4.29, "least_direct_gap_eV": 4.29, "magnetic_order": "none"}, "measured": ["Measured at an unlisted temperature: a = 8.129 Å, b = 16.051 Å, c = 3.539 Å and β = 100.94° (Acta Crystallographica C 45, 1861, 1989; COD 2018872). The relaxed volume is 0.7% smaller. In the measured cell, the relaxed fractional coordinates put every atom within 0.04 Å of its measured place."], "notes_on_the_results": {"notes": ["Relaxed Ca₅(BO₃)₃F: space group Cm, 18 atoms in the primitive cell, 12.50 Å³ per atom, 2.92 g/cm³", "Neighbours: Ca1 has 4 O (1 at 2.25, 1 at 2.30 and 2 at 2.37 Å) and 2 F at 2.35 and 2.45 Å [CaO₄F₂ octahedron, angles 81 to 101°]. Ca2 has 5 O (2 at 2.28, 2 at 2.33 and 1 at 2.34 Å) and 1 F at 2.39 Å [CaO₅F octahedron, angles 81 to 99°]. Ca3 has 8 O (6 at 2.32 to 2.54 and 2 at 2.90 to 3.00 Å). B1 and B2 have 3 O at 1.38 to 1.39 Å. O1 has 1 B at 1.38 Å and 4 Ca (1 at 2.25, 1 at 2.30 and 2 at 2.90 Å). O2, O3 and O5 have 1 B at 1.38 to 1.39 Å and 3 Ca at 2.28 to 2.49 Å. O4 has 1 B at 1.39 Å and 4 Ca (3 at 2.28 to 2.54 and 1 at 3.00 Å). F has 4 Ca (1 at 2.35, 2 at 2.39 and 1 at 2.45 Å). The shortest Ca–B distance is 2.76 Å and Ca–Ca 3.52 Å.", "Formation energy: −3.196 eV per atom, from fcc Ca (space group Fm-3m), α-rhombohedral B (space group R-3m), O₂ molecules and F₂ molecules.", "Magnetism: no moments survive from a start with parallel spins.", "Band gap (vdW-DF3-opt2): 4.29 eV, direct, at Γ."]}, "run_times": {"this_calculation": ["VASP, vdW-DF3-opt2 single point, 2 runs (18 atoms): 63 s (20 k-points, spin-polarised, light settings) and 86 s (84 k-points) on 32 vCPUs.", "The learned potential PET-OMat, finite-difference Hessian to precondition DFT's relaxation (18 atoms): 13 s on 4 vCPUs (AMD EPYC).", "VASP, vdW-DF3-opt2 relaxation (18 atoms, 20 k-points, 3 steps): 1.7 min on 32 vCPUs (Intel Xeon).", "VASP, vdW-DF3-opt2 single point with band energies (18 atoms, 48 k-points, bands at 109 k-points): 2.9 min on 32 vCPUs (Intel Xeon).", "Together these used 3.7 vCPU-hours."]}}